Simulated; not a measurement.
{"formula": "CeVF6", "space_group": "C2/m", "property": "Bader charges", "method": {"name": "r²SCAN+U (U = 1 eV on Ce and 1 eV on V), with Bader's analysis of the density", "program": "our DFT code", "known_error": "In our tests on over 100 crystals, our DFT code's and VASP's mean charges of an element differed by 0.01 e in the median, and by about 0.3 e at most, in perchlorates, where our DFT code's match a calculation with all the electrons."}, "notes": ["A Bader charge is not an oxidation state: in a salt it's usually smaller, and in an alloy it also counts how the atoms share the space.", "Our own script averages the atoms' charges, and gives any maximum of the density on a bond between two like atoms of a non-metal or metalloid to those atoms.", "The remaining notes are on the crystal's structure and ground state.", "In our tests on five chlorides and bromides, the gap in r²SCAN with a U was up to 1.5 eV too narrow. We have tested no fluoride, whose gap may be several eV too narrow.", "r²SCAN+U can choose the wrong magnetic order, or give one to a crystal that really has none."], "caution": "The crystal's structure or ground state is in some doubt; see the notes after the results.", "values": {"mean_charges_e": {"Ce": 2.39, "V": 2.16, "F": -0.76}, "mean_basin_volumes_Å3": {"Ce": 19.0, "V": 7.8, "F": 17.1}}, "structure": {"cell": {"a": 10.074, "b": 6.018, "c": 5.832, "beta": 124.89}, "sites": [["Ce", "2a", 0, 0, 0], ["V", "2d", 0, 0.5, 0.5], ["F", "4i", 0.2724, 0, 0.3583], ["F", "8j", 0.0424, 0.2717, 0.7691]], "relaxed_in": "r²SCAN+U (U = 1 eV on Ce and 1 eV on V)", "starting_structure": "a calculated one from the Alexandria database"}, "ground_state": {"method": "r²SCAN+U", "program": "our DFT code", "energy_above_hull_meV_per_atom": 74, "magnetic_order": "ferromagnetic", "kind_of_order_is_decided_in_this_method": false}, "notes_on_the_results": {"notes": ["The basins leave out 11% of the cell, where the density is under 0.001 electrons per bohr³.", "The remaining notes are on the crystal's structure and ground state.", "The magnetic order is undecided, since the runs disagree on how the lowest states rank.", "The magnetic order is in doubt, since the runs that ranked the orders may have filled the orbitals differently."]}, "run_times": {"this_property": ["Our DFT code, r²SCAN+U single point with Bader charges (8 atoms, 288 k-points, spin-polarised): 1.7 min on 16 vCPUs (Intel Xeon)."]}}